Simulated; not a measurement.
{"formula": "RbK2ZnH5", "space_group": "I4/mcm", "property": "spin–orbit splittings at the band edges", "method": {"name": "r²SCAN with spin–orbit coupling", "program": "dft", "known_error": "In our tests on 11 semiconductors with no atom heavier than tellurium, r²SCAN's split-off energies were typically 5% under the measured ones (in Carrier and Wei, arXiv:cond-mat/0403409), while its gaps are usually too narrow, and its spin splittings have had only one test against measurement (Sakano et al., arXiv:1205.3005)."}, "notes": ["The bands, and so the gap, were made self-consistent with spin–orbit coupling, with no atom moved.", "The crystal has an inversion, which with time reversal keeps every level twofold, so no band's spins are split.", "Coordinates of k are in the reciprocal axes of the conventional cell.", "The remaining notes are on the crystal's structure and ground state.", "The gap in r²SCAN is typically 20 to 30% too narrow, by our tests."], "structure": {"cell": {"a": 7.545, "c": 11.351}, "sites": [["Rb", "4a", 0, 0, 0.25], ["K", "8h", 0.1785, 0.6785, 0], ["Zn", "4b", 0, 0.5, 0.25], ["H", "4c", 0, 0, 0], ["H", "16l", 0.1232, 0.6232, 0.3375]], "relaxed_in": "r²SCAN", "starting_structure": "a calculated one from the Alexandria database"}, "values": {"r²SCAN_gap_without_the_coupling_eV": 3.88, "r²SCAN_gap_with_the_coupling_eV": 3.88, "valence_top_at": "Γ", "conduction_bottom_at": "near k = (0.25, 0, 0)", "valence_spin_splitting_meV": 0, "valence_spin_splitting_coefficient_α_eV_Å": 0, "conduction_spin_splitting_meV": 0, "conduction_spin_splitting_coefficient_α_eV_Å": 0}, "ground_state": {"method": "r²SCAN", "program": "dft", "energy_above_hull_meV_per_atom": 0, "magnetic_order": "none"}, "notes_on_the_results": {"notes": ["Without the coupling, neither edge is a threefold level that lies clear of the other bands, so no split-off energy is given."]}, "run_times": {"this_property": ["r²SCAN+SOC single point with band energies (18 atoms, 3×3×3 k-mesh, with a search for the band edges over many further k-points): 8 s on 16 vCPUs (Intel Xeon)."]}}